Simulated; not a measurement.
{"formula": "Ba12MgAu6", "space_group": "Im-3", "property": "relaxed structure and formation energy", "method": {"name": "r²SCAN", "program": "dft", "known_error": "On alloys and other crystals with few anions or none in our tests, it missed measured formation enthalpies by 0.05 eV per atom and volumes by 1.5% on average. Its competing phases and elements may have used any of our builds. Put on one zero, their energies agreed within 0.13 meV per atom in nine of ten, but about one magnetic run in fifty ended in another state."}, "notes": ["A learned potential took the relaxation's first steps, and DFT finished it. No distortion of lower symmetry was looked for, except any that an order of spins or orbitals brings, so the crystal may be unstable against one.", "The values with spin–orbit coupling rest on a further run, with no atom moved and the spins started along c. All the others leave it out.", "The hull is built from a list of measured and predicted phases of these elements, in the same method. Most of those were relaxed by a learned potential and then loosely by DFT, which in a few left the potential's cell as it was.", "In our tests the cohesive energies of 22 transition metals missed by 0.4 eV per atom on average, and a compound carries its elements' errors in proportion.", "The states at the Fermi level are averaged over about 0.1 eV.", "The formation energy is relative to bcc Ba, hcp Mg and fcc Au.", "Our list of phases has no other structure of this formula, so none was compared.", "r²SCAN can give a metal moments that are too large, or that the real one lacks, and can choose the wrong order."], "caution": "Some of these results are doubtful; see the notes after them.", "values": {"formation_energy_eV_per_atom": -0.514, "energy_above_hull_meV_per_atom": 26, "cohesive_energy_eV_per_atom": 2.97, "band_gap_eV": 0.0, "states_at_fermi_level_per_eV_per_atom": 0.91, "unenhanced_sommerfeld_coefficient_mJ_per_K2_per_mol_of_atoms": 2.15, "density_g_per_cm3": 5.76, "volume_Å3_per_atom": 43.33, "magnetic_order": "ferromagnetic", "kind_of_order_is_decided_in_this_method": true, "net_moment_μB_per_formula_unit": 0.79, "formation_energy_with_spin_orbit_eV_per_atom": -0.513, "band_gap_with_spin_orbit_eV": 0.0, "states_at_fermi_level_with_spin_orbit_per_eV_per_atom": 0.91, "dimensions_of_bonding": 3, "is_polar": false, "nearest_neighbours_Å": {"Au–Au": 2.95, "Ba–Au": 3.22, "Ba–Mg": 4.24}, "neighbours": {"Ba": "3 Au (1 at 3.22 and 2 at 3.39 Å), 1 Ba at 4.20 Å and 1 Mg at 4.24 Å", "Mg": "12 Ba at 4.24 Å [icosahedron]", "Au": "1 Au at 2.95 Å and 6 Ba (2 at 3.22 and 4 at 3.39 Å)"}, "lowest_mixture_of_other_formulas": [{"formula": "Ba2Au", "space_group": "Fd-3m", "share_of_atoms": 0.789, "formation_energy_eV_per_atom": -0.562, "structure_is_from": "Alexandria"}, {"formula": "Ba3Au", "space_group": "P6_322", "share_of_atoms": 0.105, "formation_energy_eV_per_atom": -0.436, "structure_is_from": "our own calculations"}, {"formula": "BaMg2Au", "space_group": "Cmcm", "share_of_atoms": 0.105, "formation_energy_eV_per_atom": -0.483, "structure_is_from": "OQMD"}], "energy_above_that_mixture_meV_per_atom": 26}, "structure": {"cell": {"a": 11.809}, "sites": [["Ba", "24g", 0, 0.1777, 0.3117], ["Mg", "2a", 0, 0, 0], ["Au", "12e", 0.1248, 0, 0.5]], "relaxed_in": "r²SCAN", "before_relaxation": {"source": "a calculated one from the Alexandria database", "space_group": "Im-3", "cell": {"a": 11.861}, "sites": [["Ba", "24g", 0, 0.178, 0.3089], ["Mg", "2a", 0, 0, 0], ["Au", "12e", 0.1247, 0, 0.5]]}}, "notes_on_the_results": {"notes": ["In its magnetic order, a distortion shifts atoms by up to 0.06 Å, which is averaged out in the structure that is given."]}, "run_times": {"relaxation_and_ground_state": ["The learned potential PET-MAD, first guess at the structure, which DFT may not use (19 atoms): 11 s on 4 vCPUs (AMD EPYC).", "r²SCAN single point, 2 runs (19 atoms): 34 s (4×4×4 k-mesh, light settings) and 67 s (3×3×3 k-mesh, spin-polarised) on 4 vCPUs (Intel Xeon).", "r²SCAN single point, 5 runs (spin-polarised): from 24 s (19 atoms, 4×4×4 k-mesh, light settings) to 43 min (76 atoms, 64 k-points) on 16 vCPUs, summing to 75 min.", "r²SCAN relaxation, 7 runs (spin-polarised): from 60 s (19 atoms, 5×5×5 k-mesh, 2 steps) to 20 min (38 atoms, 128 k-points, 2 steps) on 16 vCPUs, summing to 47 min.", "r²SCAN relaxation, with its SCF unconverged, 2 runs (76 atoms, 16 k-points, spin-polarised): 99 min to 4.7 h each on 16 vCPUs (Intel Xeon).", "r²SCAN relaxation, out of memory (76 atoms, 16 k-points, spin-polarised): 9 s on 32 vCPUs (Intel Xeon).", "r²SCAN single point with band energies (38 atoms, 128 k-points, bands at 42 k-points, spin-polarised): 16 min on 16 vCPUs (Intel Xeon).", "r²SCAN single point with density of states (38 atoms, 16 k-points, 128-point k-mesh for the density of states, spin-polarised): 5.0 min on 16 vCPUs (Intel Xeon).", "r²SCAN+SOC single point with density of states (38 atoms, 16 k-points, 128-point k-mesh for the density of states): 16 min on 16 vCPUs (Intel Xeon).", "Together these used 144 vCPU-hours."]}}